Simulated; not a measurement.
{"reaction": "[WO₂F₂(H₂O)₂] + HF ⇌ [WOF₃(OH)(H₂O)] + H₂O", "what": "Exchange of hydroxide, oxide or water for HF, to give W(VI) with 3 × fluoride, at a net charge of 0", "ligand": {"name": "fluoride", "as_a_neutral_molecule": "HF", "SMILES_without_its_movable_protons,_and_with_its_donors_numbered": "[F-:1]"}, "about": "An equilibrium in water at 25 °C and infinite dilution, of the sort that decides what wet etches, cleans and polishes dissolve and keep in solution. A complex here has one central atom, and is given in its lowest form found, with whatever number of bound waters that has. Ions and ligands are crossed to fill series, so many of these species would really precipitate, polymerise or react further, or form too slowly to be seen, and none of that is considered.", "series": ["Exchange of hydroxide, oxide or water for HF, to give M(VI) with 3 × fluoride, at a net charge of 0", "Exchange of hydroxide, oxide or water for L, with a charge of 0, to give W(VI) with 3 × L, at a net charge of 0", "Exchange of hydroxide, oxide or water for HF, to give W(VI) with n × fluoride, at a net charge of 0", "Exchange of hydroxide, oxide or water for HF, to give W(VI) with 3 × fluoride, at a net charge of q"], "method": {"solvent": "There are two models of the water, both inside a continuum. The fuller one gives each solute 12 explicit outer waters, beyond any that are bound to its centre. The other has no outer waters. The continuum has no hydrogen bonds, and hydrates small or highly charged ions too weakly, so without outer waters a reaction that neutralises charge is often too favourable by many powers of ten.", "structures": "The learned potential OrbMol-v2, with a cheap continuum and corrections from DFT, searched the number of bound waters, the donors, the protons' places, the shape and the conformation. The lowest forms were then relaxed in B3LYP-D4 by PySCF, in C-PCM water with SMD's radii, with def2-SVP on H to F, def2-TZVP on heavier atoms (less the main groups' f functions), and diffuse functions on N, chalcogens and halogens. They were ranked by their free energy in ωB97M-V, the main method, less 8 kJ/mol for each bound water, which is our estimate of its gain from outer waters. The lowest was given outer waters, as were any close second and any likely form with one or two more bound waters, which may last only among outer ones. The lowest of those was then taken, by that method and the potential's vibrations, or by DFT's own where those were in doubt. It's used in every method. The model with no outer waters uses the form from which that cluster was begun, which needn't be its own lowest. Except under its clusters, a species is described below as it is with no outer waters.", "outer_waters": "The learned potential searched about 250 arrangements of the outer waters on that form, and B3LYP-D4 relaxed the whole of the likeliest cluster in which the solute keeps its protons and ligands. Its vibrations are from one-sided differences of DFT's forces, less the potential's estimate of their anharmonic error. A solute X has the chemical potential of X(H₂O)₁₂, less that of (H₂O)₁₂ at a twelfth of the liquid's concentration. One minimum so stands for the liquid's many arrangements. Bound waters may come off as it relaxes, which leaves more than 12 outer ones, and those further ones are subtracted at water's own chemical potential. The solute's conformation isn't searched again among the waters, so it may keep an inner hydrogen bond that they would really open. A free ligand, or an ion with only water's ligands, usually has the mean of two or three independent searches. Any CCSD(T) value with outer waters is ωB97M-V's, plus what CCSD(T) changes in the reaction without them, in which each proton is for this counted as H₃O⁺ less H₂O. There is none if a species has another form among the waters.", "free_energies": "All methods share the terms for nuclear motion: a rigid rotor with B3LYP-D4's unscaled harmonic vibrations, from differences of its forces, with Grimme's free-rotor entropy for modes under about 100 cm⁻¹. Small imaginary wavenumbers, which waters' nearly free turns often give, count as real. The terms include the spin's multiplicity and the symmetry number, which for a complex and its clusters is that of its donors on the nearest ideal polyhedron, halved if it's chiral and its ligand isn't. A linear complex has the whole molecule's, if that is larger. Other forms, conformers and orbital degeneracy aren't counted. Solutes are at 1 mol/L, and water is the pure liquid.", "stand_ins": "So it searched again, with a closed-shell element standing in for the centre, for the outer waters of [WO₂F₂(H₂O)₂], and for the outer waters of [WOF₃(OH)(H₂O)]. DFT relaxed both results with the real element, and the second was taken if it was clearly lower or a new form.", "energies": "Final energies are single points by PySCF, in the def2-TZVPD basis with density fitting, in SMD's continuum of water at 25 °C, with SMD18's radii for Br and I and at least 2 Å for each metal. Elements past Kr have def2's scalar-relativistic core potentials, and there is no other relativity, no spin–orbit coupling and no counterpoise correction. The second continuum is C-PCM, with 1.2 times the van der Waals radii (1.32 Å for H, and at least 2.4 Å for metals) and no surface tensions. The values in a vacuum are on the same structures. There most ions with two or more negative charges don't bind their last electrons, which only the basis holds in. CCSD(T) is a composite estimate of its basis limit in a vacuum, with ωB97M-V's solvation energy added: Hartree–Fock in quadruple zeta, MP2's correlation extrapolated from triple and quadruple zeta (both by PySCF), and Psi4's DLPNO-CCSD(T) less its local MP2 in triple zeta, with its normal cut-offs, but for a tight one on pairs and looser ones on triples. The bases are jun-cc-pV(n+d)Z for H, B to F and Al to Cl, cc-pwCVnZ for the d block, and aug-cc-pwCVnZ less its highest diffuse shell for the heavier p block, with core potentials from Cu on. The d block's outer cores and the heavier p block's d shells are correlated, and other cores are frozen. On 14 small reactions of ours, the local approximation was 0.014 eV (0.6% of their mean size) from canonical CCSD(T) on average, and at most 0.04 eV (3%), and bound every complex a little too weakly. The local approximation can err more for a metal's oxo ions than for other species. On seven such reactions it was within 0.04 eV of canonical CCSD(T) for four, and off by 1.0, 2.2 and 2.3 powers of ten for the rest, the last being for HMnO₄'s pKa with no outer waters, which it puts at −2.0 against the canonical −4.3 (about 50% off).", "water": "With outer waters, a water molecule's chemical potential is the step from (H₂O)₁₂ to (H₂O)₁₃, by the means of about 16 searches of each. Without them, it's that of one molecule in the continuum, at 55.34 mol/L.", "properties": "Charges, spins and Wiberg's bond orders are of ωB97M-V's orbitals in SMD, in intrinsic atomic orbitals that are built on the free atoms' Hartree–Fock orbitals. The frontier levels are that calculation's too, where the lowest empty one is often a diffuse state, and the dipole is about the centre of mass.", "tests": "Of 464 species that were searched again with twice the starts, 13 came out over 14 kJ/mol lower with outer waters, which is 2.5 powers of ten in a constant, and 13 as much higher. The largest fall was 25 kJ/mol. Of 925 searches of outer waters on ions that had several, 1 ended over 25 kJ/mol above their middle one, or the lower of two. Such a stray is left out, but wouldn't be noticed in a complex with a ligand, which nearly always has only one. In 189 reactions with no outer waters, ωB97M-V/def2-QZVPPD was 2.9 kJ/mol from the main method on average (4.2% of their free energies' mean size). In 189 reactions with no outer waters, ωB97M-V by Psi4 was 0.9 kJ/mol from the main method on average (1.3% of their free energies' mean size).", "runs": "The runs below include those on rival forms, whose warnings needn't apply to the forms that are used."}, "results": [{"model": "with 12 outer waters", "equation": "[WO₂F₂(H₂O)₂] + HF ⇌ [WOF₃(OH)(H₂O)] + H₂O", "known_error": "We found too few measured constants of this sort to check it. As a rough guide, this is the check of our binding constants. Against 553 binding constants that were measured, or follow from measured constants, ωB97M-V's values with 12 outer waters were 2.5 powers of ten off on average (50% of their mean size), with a mean error of +1.8.", "scatter": "Independent searches of one solute's outer waters scatter by about 6 kJ/mol, which here is a standard deviation of about 1.5 in the value.", "log₁₀ K of exchange": {"ωB97M-V": -0.2, "PBE0-D3(BJ)": -0.4, "r²SCAN-D4": -0.5}}, {"model": "with no outer waters", "equation": "[WO₂F₂(H₂O)₂] + HF ⇌ [WOF₃(OH)(H₂O)] + H₂O", "known_error": "We found too few measured constants of this sort to check it. As a rough guide, this is the check of our binding constants. Against 553 binding constants that were measured, or follow from measured constants, ωB97M-V's values with no outer waters were 9.3 powers of ten off on average (185% of their mean size), with a mean error of +9.3.", "log₁₀ K of exchange": {"ωB97M-V": 3.5, "PBE0-D3(BJ)": 3.3, "LC-ωPBE-D3(BJ)": 4.2}, "in_another_continuum": {"ωB97M-V in C-PCM": 3.9}}], "free_energy's_parts_kJ_per_mol": {"ωB97M-V energy in a vacuum": -65.0, "ωB97M-V SMD solvation": 38.3, "B3LYP-D4 nuclear motion, with spin and symmetry": 6.5, "total with no outer waters": -20.1, "ωB97M-V change to the model with outer waters": 21.5, "total with 12 outer waters": 1.4}, "second_search": {"about": "The species were searched again, with twice the starts and other random numbers, and their outer waters once more. The record's other values are the first search's.", "equation": "[WO₂F₂(H₂O)₂] + HF ⇌ [WOF₃(OH)(H₂O)] + H₂O", "ωB97M-V's log₁₀ K of exchange": {"with 12 outer waters": -1.0, "with no outer waters": 3.3}, "ωB97M-V_free_energy_above_the_first_search's_form_with_no_outer_waters_kJ_per_mol": {"[WO₂F₂(H₂O)₂]": -1.1, "HF": 0.0, "[WOF₃(OH)(H₂O)]": 0.1}}, "species": [{"species": "[WO₂F₂(H₂O)₂]", "spin": "singlet", "coordination_number": 6, "shape": "distorted octahedral", "opposite_each_other": ["F and F", "H₂O and O", "H₂O and O"], "bonds_to_the_centre": [{"donor": "F", "B3LYP-D4_lengths_Å": [1.911, 1.913], "ωB97M-V_bond_orders": [0.63, 0.62]}, {"donor": "O", "B3LYP-D4_lengths_Å": [1.725, 1.725], "ωB97M-V_bond_orders": [1.71, 1.72]}, {"donor": "H₂O", "B3LYP-D4_lengths_Å": [2.291, 2.327], "ωB97M-V_bond_orders": [0.23, 0.21]}], "ωB97M-V_charges_e": {"W": 2.15, "F, on average": -0.55, "O, on average": -0.68, "H₂O, on average": 0.16}, "most_positive_proton": {"on": "O", "ωB97M-V_charge_e": 0.445, "B3LYP-D4_bond_length_Å": 0.973}, "ωB97M-V_levels_eV": {"highest filled": -11.075, "lowest empty": 0.6}, "ωB97M-V_dipole_D": 12.8, "ωB97M-V_SMD_solvation_energy_kJ_per_mol": -151.1, "CCSD_T1_diagnostic": 0.0206, "B3LYP-D4_zero_point_energy_kJ_per_mol": 157.2, "symmetry_number": 2, "searched": {"relaxations by the learned potential": 264, "constitutions ranked by DFT": 15, "forms that DFT began to relax": 6}, "other_forms": [{"form": "[WOF₂(OH)₂(H₂O)]", "spin": "singlet", "shape": "octahedral", "donors": {"F": 2, "H₂O": 1, "OH": 2, "O": 1}, "free_energy_above_it_with_no_outer_waters_kJ_per_mol": {"ωB97M-V": 4.7, "PBE0-D3(BJ)": 3.3, "r²SCAN-D4": 0.8, "LC-ωPBE-D3(BJ)": 2.3}}], "forms_compared_with_outer_waters": {"about": "Each is from its own search, and as DFT left it. Their free energies are by ωB97M-V and the learned potential's vibrations, and are unsure by about 10 kJ/mol. ", "forms": [{"form": "[WO₂F₂(H₂O)₂]", "spin": "singlet", "shape": "octahedral", "donors": {"F": 2, "O": 2, "H₂O": 2}, "free_energy_kJ_per_mol": 0}, {"form": "[WOF₂(OH)₂(H₂O)]", "spin": "singlet", "shape": "octahedral", "donors": {"F": 2, "H₂O": 1, "OH": 2, "O": 1}, "free_energy_kJ_per_mol": 17}]}, "its_clusters_with_outer_waters": [{"hydrogen_bonds_given_to_the_outer_waters": 4, "hydrogen_bonds_taken_from_them": 3, "ωB97M-V_charge_on_them_e": 0.24, "B3LYP-D4_bonds_to_the_centre_Å": {"F": [1.914, 1.916], "O": [1.738, 1.74], "H₂O": [2.189, 2.255]}, "ωB97M-V_chemical_potential_less_that_with_no_outer_waters_kJ_per_mol": -12.5}]}, {"species": "HF", "spin": "singlet", "most_positive_proton": {"on": "F", "ωB97M-V_charge_e": 0.511, "B3LYP-D4_bond_length_Å": 0.936}, "ωB97M-V_most_negative_donor's_charge_e": -0.51, "ωB97M-V_levels_eV": {"highest filled": -14.327, "lowest empty": 2.126}, "ωB97M-V_dipole_D": 2.17, "ωB97M-V_SMD_solvation_energy_kJ_per_mol": -17.9, "CCSD_T1_diagnostic": 0.01, "B3LYP-D4_zero_point_energy_kJ_per_mol": 23.4, "symmetry_number": 1, "searched": {"relaxations by the learned potential": 88, "constitutions ranked by DFT": 1, "forms that DFT began to relax": 1}, "its_clusters_with_outer_waters": [{"hydrogen_bonds_given_to_the_outer_waters": 1, "hydrogen_bonds_taken_from_them": 2, "ωB97M-V_charge_on_them_e": 0.17, "ωB97M-V_chemical_potential_less_that_with_no_outer_waters_kJ_per_mol": -12.1}, {"hydrogen_bonds_given_to_the_outer_waters": 1, "hydrogen_bonds_taken_from_them": 1, "ωB97M-V_charge_on_them_e": 0.16, "ωB97M-V_chemical_potential_less_that_with_no_outer_waters_kJ_per_mol": -9.1}, {"hydrogen_bonds_given_to_the_outer_waters": 1, "hydrogen_bonds_taken_from_them": 2, "ωB97M-V_charge_on_them_e": 0.17, "ωB97M-V_chemical_potential_less_that_with_no_outer_waters_kJ_per_mol": -8.6}]}, {"species": "[WOF₃(OH)(H₂O)]", "spin": "singlet", "coordination_number": 6, "shape": "distorted octahedral", "opposite_each_other": ["F and F", "F and OH", "H₂O and O"], "bonds_to_the_centre": [{"donor": "F", "B3LYP-D4_lengths_Å": [1.898, 1.899, 1.914], "ωB97M-V_bond_orders": [0.67, 0.67, 0.63]}, {"donor": "O", "B3LYP-D4_lengths_Å": [1.7], "ωB97M-V_bond_orders": [1.87]}, {"donor": "OH", "B3LYP-D4_lengths_Å": [1.872], "ωB97M-V_bond_orders": [0.99]}, {"donor": "H₂O", "B3LYP-D4_lengths_Å": [2.337], "ωB97M-V_bond_orders": [0.21]}], "ωB97M-V_charges_e": {"W": 2.28, "F, on average": -0.53, "O": -0.56, "OH": -0.29, "H₂O": 0.15}, "most_positive_proton": {"on": "O", "ωB97M-V_charge_e": 0.443, "B3LYP-D4_bond_length_Å": 0.973}, "ωB97M-V_levels_eV": {"highest filled": -12.179, "lowest empty": -0.556}, "ωB97M-V_dipole_D": 9.75, "ωB97M-V_SMD_solvation_energy_kJ_per_mol": -99.8, "CCSD_T1_diagnostic": 0.0204, "B3LYP-D4_zero_point_energy_kJ_per_mol": 125.0, "symmetry_number": 1, "searched": {"relaxations by the learned potential": 352, "constitutions ranked by DFT": 15, "forms that DFT began to relax": 5}, "B3LYP-D4_harmonic_wavenumbers_cm⁻¹": "94 125 153 173 194 221 232 272 292 301 306 413 457 558 593 608 623 639 752 1014 1594 3737 3747 3807", "B3LYP-D4_atoms_Å": "W 0.000 0.000 0.000; F 0.815 1.606 0.648; F -0.720 1.129 -1.345; F 0.345 -0.651 1.750; O 1.312 -0.678 -0.842; O -1.255 -1.346 -0.339; O -1.772 0.982 1.165; H -2.175 -1.341 -0.018; H -2.101 0.522 1.956; H -2.563 1.223 0.654", "its_clusters_with_outer_waters": [{"hydrogen_bonds_given_to_the_outer_waters": 3, "hydrogen_bonds_taken_from_them": 2, "ωB97M-V_charge_on_them_e": 0.31, "B3LYP-D4_bonds_to_the_centre_Å": {"F": [1.907, 1.913, 1.936], "O": [1.713], "OH": [1.838], "H₂O": [2.268]}, "ωB97M-V_chemical_potential_less_that_with_no_outer_waters_kJ_per_mol": -10.0}], "the_first_cluster's_B3LYP-D4_atoms_Å": "W 0.000 0.000 0.000; F 1.206 1.491 -0.264; F -1.360 1.340 0.134; F 1.620 -0.954 0.321; O -0.249 -0.380 -1.652; O -0.985 -1.342 0.780; O 0.326 0.690 2.135; H -0.830 -1.810 1.722; H 0.876 0.082 2.700; H -0.512 0.855 2.661; O -3.739 1.660 1.546; H -3.099 1.921 0.862; H -4.440 2.331 1.528; O 1.405 -0.182 6.224; H 1.504 0.791 6.094; H 0.455 -0.286 6.478; O 1.417 2.571 5.794; H 0.431 2.630 5.771; H 1.701 2.782 4.892; O -1.899 1.103 3.540; H -2.155 0.216 3.907; H -2.617 1.354 2.916; O -1.307 -0.212 6.864; H -1.767 -0.667 6.123; H -1.403 0.741 6.651; O -3.904 -1.079 0.965; H -3.950 -0.114 1.142; H -2.952 -1.251 0.842; O 1.616 -1.059 3.724; H 2.529 -1.331 3.549; H 1.579 -0.762 4.682; O -0.538 -2.462 2.953; H -0.409 -3.440 2.839; H 0.321 -2.077 3.268; O -1.325 2.425 5.822; H -1.919 3.164 6.019; H -1.612 2.064 4.944; O -4.731 -2.180 3.337; H -4.478 -1.797 2.458; H -5.552 -1.726 3.582; O -2.439 -1.348 4.589; H -1.776 -1.851 4.062; H -3.317 -1.649 4.249; O -0.287 -5.130 2.592; H -0.234 -5.628 3.424; H 0.518 -5.375 2.109"}], "run_times": ["a search by a learned potential (OrbMol-v2, with a cheap continuum), with single points by B3LYP-D4 in C-PCM water in PySCF, 5 runs (2 to 14 atoms): 18 to 144 s each on 8 vCPUs (AMD EPYC).", "relaxation of the likeliest forms by B3LYP-D4 in C-PCM water, in PySCF, 3 runs (11 atoms): 109 to 458 s each on 8 vCPUs (AMD EPYC, Intel Xeon).", "a search by a learned potential (OrbMol-v2, with a cheap continuum), with single points and forces by B3LYP-D4 in C-PCM water in PySCF, 2 runs (13 to 14 atoms): 149 to 155 s each on 8 vCPUs (AMD EPYC).", "relaxation of the likeliest forms by B3LYP-D4 in C-PCM water, in PySCF, 5 runs (2 to 10 atoms): 16 to 204 s each on 4 vCPUs (AMD EPYC).", "vibrations by B3LYP-D4 in C-PCM water, in PySCF, 10 runs (2 to 11 atoms): 5 to 356 s each on 4 vCPUs (AMD EPYC).", "def2-TZVPD single points in PySCF, in four functionals in SMD water, and in ωB97M-V also in C-PCM and a vacuum, 17 runs (2 to 11 atoms): 9 to 283 s each on 4 vCPUs (AMD EPYC, Intel Xeon).", "a search for forms with more bound waters by a learned potential (OrbMol-v2, with a cheap continuum), with single points by B3LYP-D4 in C-PCM water in PySCF, 4 runs (13 to 14 atoms): 29 to 36 s each on 8 vCPUs (AMD EPYC, Intel Xeon).", "a search of outer waters by a learned potential (OrbMol-v2, with a cheap continuum), 9 runs (38 to 47 atoms): 374 to 797 s each on 32 vCPUs (AMD EPYC, Intel Xeon).", "relaxation with outer waters by B3LYP-D4 in C-PCM water, in PySCF, 14 runs (38 to 47 atoms): 313 to 1,238 s each on 16 vCPUs (AMD EPYC, Intel Xeon).", "a search of outer waters by a learned potential (OrbMol-v2, with a cheap continuum), with a closed-shell stand-in for the centre, 5 runs (46 to 47 atoms): 715 to 1,267 s each on 32 vCPUs (AMD EPYC, Intel Xeon).", "def2-TZVPD single points in PySCF, in three functionals in SMD water, 5 runs (46 to 47 atoms): 641 to 1,055 s each on 16 vCPUs (AMD EPYC, Intel Xeon).", "vibrations with outer waters by B3LYP-D4 in C-PCM water, in PySCF, 12 runs (38 to 47 atoms): 759 to 1,565 s each on 32 vCPUs (AMD EPYC, Intel Xeon).", "def2-TZVPD single points in PySCF, in three functionals in SMD water, 4 runs (38 atoms): 488 to 857 s each on 8 vCPUs (AMD EPYC, Intel Xeon).", "a search by a learned potential (OrbMol-v2, with a cheap continuum), with single points by B3LYP-D4 in C-PCM water in PySCF, 2 runs (13 to 14 atoms): 94 to 130 s each on 16 vCPUs (AMD EPYC).", "a search by a learned potential (OrbMol-v2, with a cheap continuum), with single points and forces by B3LYP-D4 in C-PCM water in PySCF, 2 runs (13 to 14 atoms): 122 to 143 s each on 16 vCPUs (AMD EPYC, Intel Xeon)."]}